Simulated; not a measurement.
{"formula": "CoAu3(NH3)6(CN)6·2H2O", "space_group": "P-1", "property": "effective masses", "method": {"name": "r²SCAN+rVV10 without spin–orbit coupling or phonons, as the bare bands' conductivity masses, averaged over each edge's carriers at 300 K", "program": "The DFT code and BoltzTraP2 26.3.1"}, "notes": ["A carrier's mass is the harmonic mean over directions.", "The distance to the next band is the least at one k-point, among the states within 0.1 eV of the edge.", "Spin–orbit coupling on its heavy atoms can change the masses markedly.", "Values are capped at 50 mₑ. A heavier mass is only rough, and the interpolation's noise can make it far too light.", "Coordinates of k are in the reciprocal axes of the conventional cell.", "The remaining notes are on the crystal's structure and ground state.", "In a crystal of molecules, the gap in r²SCAN+rVV10 was typically 35 to 45% narrower than by G₀W₀ in our tests.", "With spin–orbit coupling a gap in r²SCAN+rVV10 is usually too narrow, so it needn't be nearer the real one than the gap without.", "r²SCAN puts the magnetic metals Cr, Fe and Co too low in energy beside many of their compounds, so this crystal's energy above the hull may be too high."], "caution": "The crystal's structure or ground state is in some doubt; see the notes after the results.", "structure": {"cell": {"a": 6.979, "b": 7.615, "c": 8.922, "alpha": 94.28, "beta": 89.12, "gamma": 104.19}, "sites": [["Co", "1a", 0, 0, 0], ["Au", "1g", 0, 0.5, 0.5], ["Au", "2i", 0.4342, 0.696, 0.4749], ["C", "2i", 0.0651, 0.2811, 0.5692], ["C", "2i", 0.3936, 0.5856, 0.2665], ["C", "2i", 0.4682, 0.8147, 0.6804], ["O", "2i", 0.1507, 0.515, 0.8767], ["N", "2i", 0.0236, 0.1568, 0.1874], ["N", "2i", 0.1044, 0.1561, 0.6163], ["N", "2i", 0.1407, 0.8429, 0.0924], ["N", "2i", 0.2515, 0.1442, 0.9281], ["N", "2i", 0.3594, 0.5203, 0.1448], ["N", "2i", 0.4806, 0.8796, 0.8034], ["H", "2i", 0.0402, 0.9168, 0.7254], ["H", "2i", 0.0501, 0.7191, 0.113], ["H", "2i", 0.0396, 0.7363, 0.8205], ["H", "2i", 0.1674, 0.2123, 0.2169], ["H", "2i", 0.2509, 0.8182, 0.0241], ["H", "2i", 0.2312, 0.1876, 0.8252], ["H", "2i", 0.2308, 0.5204, -0.0328], ["H", "2i", 0.2066, 0.8993, 0.1913], ["H", "2i", 0.3148, 0.2556, -0.0029], ["H", "2i", 0.2441, 0.5211, 0.7952], ["H", "2i", 0.3535, 0.0687, 0.9116]], "relaxed_in": "r²SCAN+rVV10", "starting_structure": "a calculated one from the Materials Cloud three-dimensional crystals database, as copied in the data set Massive Atomic Diversity"}, "values": {"electron_mass_mₑ": 3.2, "electron_masses_by_direction_mₑ": {"at 2° from [011]": 1.2, "at 14° from [11−1]": 14, "at 24° from a": 19}, "electron_density_of_states_mass_mₑ": 4.2, "effective_density_of_conduction_states_at_300_K_per_cm3": 2.2e+20, "conduction_bottom_at": "zone-boundary point k = (0.5, 0, −0.5)", "distance_to_the_next_conduction_band_eV": 0.06, "hole_mass_mₑ": 3.8, "hole_masses_by_direction_mₑ": {"at 10° from [110]": 2.0, "at 5° from [1−10]": 3.5, "normal to the ab plane": "over 50"}, "hole_density_of_states_mass_mₑ": 4.2, "effective_density_of_valence_states_at_300_K_per_cm3": 2.2e+20, "valence_top_at": "zone-boundary point k = (0.5, 0, 0)", "distance_to_the_next_valence_band_eV": 0.78}, "ground_state": {"method": "r²SCAN+rVV10", "program": "dft", "energy_above_hull_meV_per_atom": 107, "magnetic_order": "none"}, "notes_on_the_results": {"notes": ["Holes, whose edge lies at the zone-boundary point k = (0.5, 0, 0): 1.98 mₑ at 10° from [110], 3.47 at 5° from [1−10] and 130 normal to the ab plane, with a harmonic mean of 3.75. Their density-of-states mass, with all bands and valleys, is 4.20 mₑ. At the edge's own wavevector, the next band lies 0.88 eV lower. Among the states within 0.1 eV of the edge, that vertical distance falls to about 0.78 eV.", "The remaining notes are on the crystal's structure and ground state.", "The crystal's relaxation moved far from the starting structure."], "on_the_method": {"known_error": "We have no test on crystals of molecules or on bands as narrow as its electrons' and holes', whose masses depend strongly on the functional, and whose real carriers often hop as small polarons."}}, "run_times": {"this_property": ["r²SCAN+rVV10 single point with band energies, 5 runs (46 atoms, 24 k-points): from 22 s (bands at 61 k-points) to 78 s (bands at 320 k-points) on 16 vCPUs (Intel Xeon), summing to 4.1 min.", "BoltzTraP2, band interpolation and Boltzmann transport (46 atoms, 4 bands, 468 irreducible k-points): 5 s on 4 vCPUs (AMD EPYC).", "Together these used 66 vCPU-minutes."]}}